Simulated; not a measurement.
{"series": "A radical breaks one of a surface atom's bonds (the etchant: H; the surface: Si(111), with one H on each top Si atom; the site: 1; the bond: to *Si (a back bond); the atom's bonds to the solid: 1; the atom that the radical attacks: the reacting one; the added atom: Ge)", "what_changes": "the atom's end groups", "about": "These values are gathered from the members' own records, and the series may have further members that aren't given here. A pair of members is compared in the methods that have both. The methods disagree on it if two put it in opposite orders, each by more than any stated margin, and it's otherwise too close to tell if one is within that margin. Signs are counted likewise. A percentage is null where the mean size is within the margin. Agreement between methods doesn't show that they're right.", "quantities": [{"quantity": "the barrier from the lowest earlier minimum on the surface to the saddle, in eV", "methods_and_checks": ["Plane-wave PAW DFT on slabs in the DFT code, with no zero-point terms. A learned potential proposed the structures, r²SCAN+rVV10 converged them, and any other method is a single point on those. For five abstractions of H from silanes and germane by H or Br atoms in the gas, whose measured activation energies are 0.03 to 0.22 eV, r²SCAN+rVV10 and HSE06-D3(BJ) gave no barrier, and CCSD(T) on r²SCAN+rVV10's paths was 67% too low, so all missed our mark. The highest step of one atom's removal didn't predict the measured activation energies of eight whole etches of Si and SiO₂, and missed our mark. Three of those, all by halogens or their atoms, had a stage for which no path to a stable product was found, and the other five were off by 0.8 eV on average (about 80%). RPBE has no dispersion term, so can put a state that dispersion binds, as it does a large adsorbed molecule, far too high. The methods' agreement is therefore also counted without it. A value “on a cluster” is a hybrid's on the slab, corrected to the named method on a cluster that is cut from it, and so isn't independent of that hybrid's."], "members": [{"member": "Br₃", "note": "Its own record lists a doubt. One of its states has partly filled levels, and so no true spin state. Its path was found by leading the etchant in along one line, and a free one may react elsewhere first.", "r²SCAN+rVV10": 0.22, "CCSD(T) on a cluster": 0.45, "HSE06-D3(BJ)": 0.31, "rev-vdW-DF2": 0.23, "RPBE": 0.29, "ωB97M-V on a cluster": 0.41}, {"member": "Cl₃", "note": "Only a later part of the step has a saddle. One of its states has partly filled levels, and so no true spin state. "}, {"member": "I₃", "note": "Its own record lists a doubt.", "r²SCAN+rVV10": 0.2, "CCSD(T) on a cluster": 0.32, "HSE06-D3(BJ)": 0.23, "rev-vdW-DF2": 0.11, "RPBE": 0.19, "ωB97M-V on a cluster": 0.33}], "agreement": {"margin": 0.03, "all methods but CCSD(T) on a cluster and RPBE and ωB97M-V on a cluster": {"on_each_member's_sign": {"agree": 2, "disagree": 0}, "on_each_pair's_order": {"agree": 0, "disagree": 0, "too_close_to_tell": 1}}, "all methods": {"on_each_member's_sign": {"agree": 2, "disagree": 0}, "on_each_pair's_order": {"agree": 0, "disagree": 0, "too_close_to_tell": 1}}, "HSE06-D3(BJ) against r²SCAN+rVV10": {"on_each_member's_sign": {"agree": 2, "disagree": 0}, "on_each_pair's_order": {"agree": 0, "disagree": 0, "too_close_to_tell": 1}, "mean_difference": 0.06, "mean_absolute_difference_as_percent_of_the_mean_size": 28.6, "mean_absolute_difference_in_changes_between_members_as_percent_of_their_mean_size": null}, "rev-vdW-DF2 against r²SCAN+rVV10": {"on_each_member's_sign": {"agree": 2, "disagree": 0}, "on_each_pair's_order": {"agree": 0, "disagree": 0, "too_close_to_tell": 1}, "mean_difference": -0.04, "mean_absolute_difference_as_percent_of_the_mean_size": 23.8, "mean_absolute_difference_in_changes_between_members_as_percent_of_their_mean_size": null}, "CCSD(T) on a cluster against r²SCAN+rVV10": {"on_each_member's_sign": {"agree": 2, "disagree": 0}, "on_each_pair's_order": {"agree": 0, "disagree": 0, "too_close_to_tell": 1}, "mean_difference": 0.175, "mean_absolute_difference_as_percent_of_the_mean_size": 83.3, "mean_absolute_difference_in_changes_between_members_as_percent_of_their_mean_size": null}, "RPBE against r²SCAN+rVV10": {"on_each_member's_sign": {"agree": 2, "disagree": 0}, "on_each_pair's_order": {"agree": 0, "disagree": 0, "too_close_to_tell": 1}, "mean_difference": 0.03, "mean_absolute_difference_as_percent_of_the_mean_size": 19.0, "mean_absolute_difference_in_changes_between_members_as_percent_of_their_mean_size": null}, "ωB97M-V on a cluster against r²SCAN+rVV10": {"on_each_member's_sign": {"agree": 2, "disagree": 0}, "on_each_pair's_order": {"agree": 0, "disagree": 0, "too_close_to_tell": 1}, "mean_difference": 0.16, "mean_absolute_difference_as_percent_of_the_mean_size": 76.2, "mean_absolute_difference_in_changes_between_members_as_percent_of_their_mean_size": null}}}, {"quantity": "the largest rise on the whole way from the reactants to the products, any desorption included, in eV", "methods_and_checks": ["Plane-wave PAW DFT on slabs in the DFT code, with no zero-point terms. A learned potential proposed the structures, r²SCAN+rVV10 converged them, and any other method is a single point on those. For five abstractions of H from silanes and germane by H or Br atoms in the gas, whose measured activation energies are 0.03 to 0.22 eV, r²SCAN+rVV10 and HSE06-D3(BJ) gave no barrier, and CCSD(T) on r²SCAN+rVV10's paths was 67% too low, so all missed our mark. The highest step of one atom's removal didn't predict the measured activation energies of eight whole etches of Si and SiO₂, and missed our mark. Three of those, all by halogens or their atoms, had a stage for which no path to a stable product was found, and the other five were off by 0.8 eV on average (about 80%). RPBE has no dispersion term, so can put a state that dispersion binds, as it does a large adsorbed molecule, far too high. The methods' agreement is therefore also counted without it. A value “on a cluster” is a hybrid's on the slab, corrected to the named method on a cluster that is cut from it, and so isn't independent of that hybrid's."], "members": [{"member": "Br₃", "note": "Its own record lists a doubt. One of its states has partly filled levels, and so no true spin state. Its path was found by leading the etchant in along one line, and a free one may react elsewhere first.", "r²SCAN+rVV10": 0.35, "CCSD(T) on a cluster": 0.51, "HSE06-D3(BJ)": 0.59, "rev-vdW-DF2": 0.37, "RPBE": 0.36, "ωB97M-V on a cluster": 0.52}, {"member": "Cl₃", "note": "Its own record lists a doubt. One of its states has partly filled levels, and so no true spin state. ", "r²SCAN+rVV10": 0.31, "CCSD(T) on a cluster": 0.41, "HSE06-D3(BJ)": 0.49, "rev-vdW-DF2": 0.34, "RPBE": 0.17, "ωB97M-V on a cluster": 0.43}, {"member": "I₃", "note": "Its own record lists a doubt.", "r²SCAN+rVV10": 0.38, "CCSD(T) on a cluster": 0.61, "HSE06-D3(BJ)": 0.72, "rev-vdW-DF2": 0.42, "RPBE": 0.28, "ωB97M-V on a cluster": 0.64}], "agreement": {"margin": 0.03, "all methods but CCSD(T) on a cluster and RPBE and ωB97M-V on a cluster": {"on_each_member's_sign": {"agree": 3, "disagree": 0}, "on_each_pair's_order": {"agree": 1, "disagree": 0, "too_close_to_tell": 2}}, "all methods": {"on_each_member's_sign": {"agree": 3, "disagree": 0}, "on_each_pair's_order": {"agree": 1, "disagree": 1, "too_close_to_tell": 1}}, "HSE06-D3(BJ) against r²SCAN+rVV10": {"on_each_member's_sign": {"agree": 3, "disagree": 0}, "on_each_pair's_order": {"agree": 2, "disagree": 0, "too_close_to_tell": 1}, "mean_difference": 0.253, "mean_absolute_difference_as_percent_of_the_mean_size": 73.1, "mean_absolute_difference_in_changes_between_members_as_percent_of_their_mean_size": 228.6}, "rev-vdW-DF2 against r²SCAN+rVV10": {"on_each_member's_sign": {"agree": 3, "disagree": 0}, "on_each_pair's_order": {"agree": 1, "disagree": 0, "too_close_to_tell": 2}, "mean_difference": 0.03, "mean_absolute_difference_as_percent_of_the_mean_size": 8.7, "mean_absolute_difference_in_changes_between_members_as_percent_of_their_mean_size": 28.6}, "CCSD(T) on a cluster against r²SCAN+rVV10": {"on_each_member's_sign": {"agree": 3, "disagree": 0}, "on_each_pair's_order": {"agree": 2, "disagree": 0, "too_close_to_tell": 1}, "mean_difference": 0.163, "mean_absolute_difference_as_percent_of_the_mean_size": 47.1, "mean_absolute_difference_in_changes_between_members_as_percent_of_their_mean_size": 185.7}, "RPBE against r²SCAN+rVV10": {"on_each_member's_sign": {"agree": 3, "disagree": 0}, "on_each_pair's_order": {"agree": 2, "disagree": 0, "too_close_to_tell": 1}, "mean_difference": -0.0767, "mean_absolute_difference_as_percent_of_the_mean_size": 24.0, "mean_absolute_difference_in_changes_between_members_as_percent_of_their_mean_size": 214.3}, "ωB97M-V on a cluster against r²SCAN+rVV10": {"on_each_member's_sign": {"agree": 3, "disagree": 0}, "on_each_pair's_order": {"agree": 2, "disagree": 0, "too_close_to_tell": 1}, "mean_difference": 0.183, "mean_absolute_difference_as_percent_of_the_mean_size": 52.9, "mean_absolute_difference_in_changes_between_members_as_percent_of_their_mean_size": 200.0}}}, {"quantity": "the saddle's energy from the gas, in eV", "methods_and_checks": ["Plane-wave PAW DFT on slabs in the DFT code, with no zero-point terms. A learned potential proposed the structures, r²SCAN+rVV10 converged them, and any other method is a single point on those. For five abstractions of H from silanes and germane by H or Br atoms in the gas, whose measured activation energies are 0.03 to 0.22 eV, r²SCAN+rVV10 and HSE06-D3(BJ) gave no barrier, and CCSD(T) on r²SCAN+rVV10's paths was 67% too low, so all missed our mark. The highest step of one atom's removal didn't predict the measured activation energies of eight whole etches of Si and SiO₂, and missed our mark. Three of those, all by halogens or their atoms, had a stage for which no path to a stable product was found, and the other five were off by 0.8 eV on average (about 80%). RPBE has no dispersion term, so can put a state that dispersion binds, as it does a large adsorbed molecule, far too high. The methods' agreement is therefore also counted without it. A value “on a cluster” is a hybrid's on the slab, corrected to the named method on a cluster that is cut from it, and so isn't independent of that hybrid's."], "members": [{"member": "Br₃", "note": "Its own record lists a doubt. One of its states has partly filled levels, and so no true spin state. Its path was found by leading the etchant in along one line, and a free one may react elsewhere first.", "r²SCAN+rVV10": 0.16, "CCSD(T) on a cluster": 0.44, "HSE06-D3(BJ)": 0.29, "rev-vdW-DF2": 0.08, "RPBE": 0.36, "ωB97M-V on a cluster": 0.45}, {"member": "Cl₃", "note": "Only a later part of the step has a saddle. One of its states has partly filled levels, and so no true spin state. "}, {"member": "I₃", "note": "Its own record lists a doubt.", "r²SCAN+rVV10": 0.1, "CCSD(T) on a cluster": 0.34, "HSE06-D3(BJ)": 0.21, "rev-vdW-DF2": 0.02, "RPBE": 0.28, "ωB97M-V on a cluster": 0.39}], "agreement": {"margin": 0.03, "all methods but CCSD(T) on a cluster and RPBE and ωB97M-V on a cluster": {"on_each_member's_sign": {"agree": 1, "disagree": 0, "too_close_to_tell": 1}, "on_each_pair's_order": {"agree": 1, "disagree": 0}}, "all methods": {"on_each_member's_sign": {"agree": 1, "disagree": 0, "too_close_to_tell": 1}, "on_each_pair's_order": {"agree": 1, "disagree": 0}}, "HSE06-D3(BJ) against r²SCAN+rVV10": {"on_each_member's_sign": {"agree": 2, "disagree": 0}, "on_each_pair's_order": {"agree": 1, "disagree": 0}, "mean_difference": 0.12, "mean_absolute_difference_as_percent_of_the_mean_size": 92.3, "mean_absolute_difference_in_changes_between_members_as_percent_of_their_mean_size": 33.3}, "rev-vdW-DF2 against r²SCAN+rVV10": {"on_each_member's_sign": {"agree": 1, "disagree": 0, "too_close_to_tell": 1}, "on_each_pair's_order": {"agree": 1, "disagree": 0}, "mean_difference": -0.08, "mean_absolute_difference_as_percent_of_the_mean_size": 61.5, "mean_absolute_difference_in_changes_between_members_as_percent_of_their_mean_size": 0.0}, "CCSD(T) on a cluster against r²SCAN+rVV10": {"on_each_member's_sign": {"agree": 2, "disagree": 0}, "on_each_pair's_order": {"agree": 1, "disagree": 0}, "mean_difference": 0.26, "mean_absolute_difference_as_percent_of_the_mean_size": 200.0, "mean_absolute_difference_in_changes_between_members_as_percent_of_their_mean_size": 66.7}, "RPBE against r²SCAN+rVV10": {"on_each_member's_sign": {"agree": 2, "disagree": 0}, "on_each_pair's_order": {"agree": 1, "disagree": 0}, "mean_difference": 0.19, "mean_absolute_difference_as_percent_of_the_mean_size": 146.2, "mean_absolute_difference_in_changes_between_members_as_percent_of_their_mean_size": 33.3}, "ωB97M-V on a cluster against r²SCAN+rVV10": {"on_each_member's_sign": {"agree": 2, "disagree": 0}, "on_each_pair's_order": {"agree": 1, "disagree": 0}, "mean_difference": 0.29, "mean_absolute_difference_as_percent_of_the_mean_size": 223.1, "mean_absolute_difference_in_changes_between_members_as_percent_of_their_mean_size": 0.0}}}, {"quantity": "the adsorption energy, in eV", "methods_and_checks": ["Plane-wave PAW DFT on slabs in the DFT code, with no zero-point terms. A learned potential proposed the structures, r²SCAN+rVV10 converged them, and any other method is a single point on those. For five abstractions of H from silanes and germane by H or Br atoms in the gas, whose measured activation energies are 0.03 to 0.22 eV, r²SCAN+rVV10 and HSE06-D3(BJ) gave no barrier, and CCSD(T) on r²SCAN+rVV10's paths was 67% too low, so all missed our mark. The highest step of one atom's removal didn't predict the measured activation energies of eight whole etches of Si and SiO₂, and missed our mark. Three of those, all by halogens or their atoms, had a stage for which no path to a stable product was found, and the other five were off by 0.8 eV on average (about 80%). RPBE has no dispersion term, so can put a state that dispersion binds, as it does a large adsorbed molecule, far too high. The methods' agreement is therefore also counted without it. A value “on a cluster” is a hybrid's on the slab, corrected to the named method on a cluster that is cut from it, and so isn't independent of that hybrid's."], "members": [{"member": "Br₃", "note": "Its own record lists a doubt. One of its states has partly filled levels, and so no true spin state.", "r²SCAN+rVV10": -0.06, "CCSD(T) on a cluster": -0.01, "HSE06-D3(BJ)": -0.02, "rev-vdW-DF2": -0.05, "RPBE": 0.07, "ωB97M-V on a cluster": 0.04}, {"member": "Cl₃", "note": "Its own record lists a doubt. One of its states has partly filled levels, and so no true spin state. ", "r²SCAN+rVV10": -0.05, "CCSD(T) on a cluster": 0.0, "HSE06-D3(BJ)": -0.01, "rev-vdW-DF2": -0.04, "RPBE": 0.06, "ωB97M-V on a cluster": 0.04}, {"member": "I₃", "note": "Its own record lists a doubt.", "r²SCAN+rVV10": -0.1, "CCSD(T) on a cluster": 0.02, "HSE06-D3(BJ)": -0.02, "rev-vdW-DF2": -0.09, "RPBE": 0.08, "ωB97M-V on a cluster": 0.05}], "agreement": {"margin": 0.03, "all methods but CCSD(T) on a cluster and RPBE and ωB97M-V on a cluster": {"on_each_member's_sign": {"agree": 0, "disagree": 0, "too_close_to_tell": 3}, "on_each_pair's_order": {"agree": 0, "disagree": 0, "too_close_to_tell": 3}}, "all methods": {"on_each_member's_sign": {"agree": 0, "disagree": 3}, "on_each_pair's_order": {"agree": 0, "disagree": 0, "too_close_to_tell": 3}}, "HSE06-D3(BJ) against r²SCAN+rVV10": {"on_each_member's_sign": {"agree": 0, "disagree": 0, "too_close_to_tell": 3}, "on_each_pair's_order": {"agree": 0, "disagree": 0, "too_close_to_tell": 3}, "mean_difference": 0.0533, "mean_absolute_difference_as_percent_of_the_mean_size": 76.2, "mean_absolute_difference_in_changes_between_members_as_percent_of_their_mean_size": 80.0}, "rev-vdW-DF2 against r²SCAN+rVV10": {"on_each_member's_sign": {"agree": 3, "disagree": 0}, "on_each_pair's_order": {"agree": 2, "disagree": 0, "too_close_to_tell": 1}, "mean_difference": 0.01, "mean_absolute_difference_as_percent_of_the_mean_size": 14.3, "mean_absolute_difference_in_changes_between_members_as_percent_of_their_mean_size": 0.0}, "CCSD(T) on a cluster against r²SCAN+rVV10": {"on_each_member's_sign": {"agree": 0, "disagree": 0, "too_close_to_tell": 3}, "on_each_pair's_order": {"agree": 0, "disagree": 0, "too_close_to_tell": 3}, "mean_difference": 0.0733, "mean_absolute_difference_as_percent_of_the_mean_size": 104.8, "mean_absolute_difference_in_changes_between_members_as_percent_of_their_mean_size": 140.0}, "RPBE against r²SCAN+rVV10": {"on_each_member's_sign": {"agree": 0, "disagree": 3}, "on_each_pair's_order": {"agree": 0, "disagree": 0, "too_close_to_tell": 3}, "mean_difference": 0.14, "mean_absolute_difference_as_percent_of_the_mean_size": 200.0, "mean_absolute_difference_in_changes_between_members_as_percent_of_their_mean_size": 140.0}, "ωB97M-V on a cluster against r²SCAN+rVV10": {"on_each_member's_sign": {"agree": 0, "disagree": 3}, "on_each_pair's_order": {"agree": 0, "disagree": 0, "too_close_to_tell": 3}, "mean_difference": 0.113, "mean_absolute_difference_as_percent_of_the_mean_size": 161.9, "mean_absolute_difference_in_changes_between_members_as_percent_of_their_mean_size": 120.0}}}, {"quantity": "the reaction energy, in eV", "methods_and_checks": ["Plane-wave PAW DFT on slabs in the DFT code, with no zero-point terms. A learned potential proposed the structures, r²SCAN+rVV10 converged them, and any other method is a single point on those. For five abstractions of H from silanes and germane by H or Br atoms in the gas, whose measured activation energies are 0.03 to 0.22 eV, r²SCAN+rVV10 and HSE06-D3(BJ) gave no barrier, and CCSD(T) on r²SCAN+rVV10's paths was 67% too low, so all missed our mark. The highest step of one atom's removal didn't predict the measured activation energies of eight whole etches of Si and SiO₂, and missed our mark. Three of those, all by halogens or their atoms, had a stage for which no path to a stable product was found, and the other five were off by 0.8 eV on average (about 80%). RPBE has no dispersion term, so can put a state that dispersion binds, as it does a large adsorbed molecule, far too high. The methods' agreement is therefore also counted without it. A value “on a cluster” is a hybrid's on the slab, corrected to the named method on a cluster that is cut from it, and so isn't independent of that hybrid's."], "members": [{"member": "Br₃", "note": "Its own record lists a doubt. One of its states has partly filled levels, and so no true spin state.", "r²SCAN+rVV10": -0.53, "CCSD(T) on a cluster": -0.3, "HSE06-D3(BJ)": -0.17, "rev-vdW-DF2": -0.54, "RPBE": -1.3, "ωB97M-V on a cluster": -0.29}, {"member": "Cl₃", "note": "Its own record lists a doubt. One of its states has partly filled levels, and so no true spin state. ", "r²SCAN+rVV10": -0.55, "CCSD(T) on a cluster": -0.39, "HSE06-D3(BJ)": -0.26, "rev-vdW-DF2": -0.56, "RPBE": -1.22, "ωB97M-V on a cluster": -0.36}, {"member": "I₃", "note": "Its own record lists a doubt.", "r²SCAN+rVV10": -0.58, "CCSD(T) on a cluster": -0.24, "HSE06-D3(BJ)": -0.09, "rev-vdW-DF2": -0.56, "RPBE": -1.46, "ωB97M-V on a cluster": -0.24}], "agreement": {"margin": 0.03, "all methods but CCSD(T) on a cluster and RPBE and ωB97M-V on a cluster": {"on_each_member's_sign": {"agree": 3, "disagree": 0}, "on_each_pair's_order": {"agree": 0, "disagree": 1, "too_close_to_tell": 2}}, "all methods": {"on_each_member's_sign": {"agree": 3, "disagree": 0}, "on_each_pair's_order": {"agree": 0, "disagree": 3}}, "HSE06-D3(BJ) against r²SCAN+rVV10": {"on_each_member's_sign": {"agree": 3, "disagree": 0}, "on_each_pair's_order": {"agree": 0, "disagree": 1, "too_close_to_tell": 2}, "mean_difference": 0.38, "mean_absolute_difference_as_percent_of_the_mean_size": 68.7, "mean_absolute_difference_in_changes_between_members_as_percent_of_their_mean_size": 400.0}, "rev-vdW-DF2 against r²SCAN+rVV10": {"on_each_member's_sign": {"agree": 3, "disagree": 0}, "on_each_pair's_order": {"agree": 0, "disagree": 0, "too_close_to_tell": 3}, "mean_difference": 0.0, "mean_absolute_difference_as_percent_of_the_mean_size": 2.4, "mean_absolute_difference_in_changes_between_members_as_percent_of_their_mean_size": 60.0}, "CCSD(T) on a cluster against r²SCAN+rVV10": {"on_each_member's_sign": {"agree": 3, "disagree": 0}, "on_each_pair's_order": {"agree": 0, "disagree": 1, "too_close_to_tell": 2}, "mean_difference": 0.243, "mean_absolute_difference_as_percent_of_the_mean_size": 44.0, "mean_absolute_difference_in_changes_between_members_as_percent_of_their_mean_size": 360.0}, "RPBE against r²SCAN+rVV10": {"on_each_member's_sign": {"agree": 3, "disagree": 0}, "on_each_pair's_order": {"agree": 1, "disagree": 0, "too_close_to_tell": 2}, "mean_difference": -0.773, "mean_absolute_difference_as_percent_of_the_mean_size": 139.8, "mean_absolute_difference_in_changes_between_members_as_percent_of_their_mean_size": 420.0}, "ωB97M-V on a cluster against r²SCAN+rVV10": {"on_each_member's_sign": {"agree": 3, "disagree": 0}, "on_each_pair's_order": {"agree": 0, "disagree": 1, "too_close_to_tell": 2}, "mean_difference": 0.257, "mean_absolute_difference_as_percent_of_the_mean_size": 46.4, "mean_absolute_difference_in_changes_between_members_as_percent_of_their_mean_size": 300.0}}}]}